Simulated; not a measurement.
{"formula": "ZnTiN2", "space_group": "Pna2_1", "property": "surface energy and band edges", "of": {"face": "(1 1 0)", "termination": "TiN, with N at 0.61 Å beneath it as cut"}, "method": {"name": "r²SCAN on a slab, with HSE06 for the band edges that are marked so", "program": "dft", "known_error": "In our tests on ten faces, ionisation energies were on average 0.4 eV off in HSE06 and 0.8 in r²SCAN, and up to 1.1 and 1.7 too low (MgO), and seven faces' affinities 0.3 and 0.4 eV off on average, and up to 0.9 and 1.2; the surface energy is untested."}, "notes": ["The band edges are the crystal's own, and leave out the face's states in the gap.", "The cut breaks 13.4 Ti–N (1.92 to 1.93 Å) and 4.5 Zn–N (2.05 Å) bonds per nm², for the two new faces together.", "The slab is bare and stoichiometric. A learned potential (PET-OMat) chose its cut and starting positions, from which r²SCAN relaxed it, with its middle held. A reconstruction may have been missed.", "The remaining notes are on the crystal's structure and ground state.", "The gap in r²SCAN is typically 20 to 30% too narrow, by our tests."], "caution": "Some of these results are doubtful; see the notes after them.", "values": {"surface_energy_J_per_m2": 2.11, "ionisation_energy_eV": 5.05, "electron_affinity_eV": 2.36, "ionisation_energy_hse06_eV": 5.55, "electron_affinity_hse06_eV": 2.01, "gap_at_face_eV": 1.88, "filled_surface_states_above_valence_top_eV": 0.47, "empty_surface_states_below_conduction_bottom_eV": 0.33, "tensile_surface_stress_averaged_over_directions_N_per_m": 1.6, "outer_atoms_move_out_from_slab_middle_A": {"N": 0.11, "Ti": -0.05}}, "structure": {"cell": {"a": 5.653, "b": 6.525, "c": 5.189}, "sites": [["Zn", "4a", 0.0867, 0.124, 0], ["Ti", "4a", 0.0835, 0.6258, 0.0008], ["N", "4a", 0.0709, 0.6147, 0.6301], ["N", "4a", 0.0896, 0.1349, 0.6058]], "relaxed_in": "r²SCAN", "starting_structure": "a calculated one from the Materials Project", "slab": {"atoms": 80, "thickness_A": 21.4, "surface_cell": {"a": 5.19, "b": 8.63, "gamma": 90.0}}}, "ground_state": {"method": "r²SCAN", "program": "dft", "energy_above_hull_meV_per_atom": 0, "magnetic_order": "none"}, "notes_on_the_results": {"notes": ["Relaxing forms new Ti–N bonds of 1.90 Å in place of severed ones.", "It moves N atoms by up to 1.8 Å, so the values are of a face that has rearranged, and may no longer end as it was cut.", "Another cut of this face, which the learned potential puts about as low or lower, wasn't calculated to the end or failed a check.", "The remaining notes are on the crystal's structure and ground state.", "Only estimates put some other structures of this formula higher, so one may still be lower. They rest partly on a stored DFT result in the DFT code's r²SCAN, and partly on a structure that a learned potential relaxed, and DFT didn't."]}, "run_times": {"this_property": ["The learned potential PET-OMat, first guess at the structure, which DFT may not use (16 atoms): 8 s on 4 vCPUs (AMD EPYC).", "The learned potential PET-OMat, screening and relaxations of candidate slabs, 3 runs (at most 128 atoms): from 35 s (1 face) to 6.4 min (13 faces) on 16 vCPUs (Intel Xeon), summing to 9.1 min.", "r²SCAN relaxation in a fixed cell, 2 runs (32 atoms, 12 k-points, cell with vacuum): 43 s (5 steps) and 64 s (6 steps) on 4 vCPUs (Intel Xeon 6975P-C).", "r²SCAN single point, 5 runs: from 8 s (16 atoms, 80 k-points) to 2.0 min (16 atoms, 1,232 k-points) on 4 vCPUs, summing to 4.4 min.", "r²SCAN relaxation in a fixed cell, 6 runs (cell with vacuum): from 11 s (32 atoms, 12 k-points, 5 steps) to 28 s (80 atoms, 8 k-points, 6 steps) on 16 vCPUs (AMD EPYC), summing to 1.7 min.", "r²SCAN single point, 7 runs (cell with vacuum): from 9 s (48 atoms, 12 k-points) to 7.2 min (80 atoms, 77 k-points) on 16 vCPUs, summing to 9.0 min.", "r²SCAN single point, 6 runs: from 11 s (16 atoms, 72 k-points) to 26 s (48 atoms, 6 k-points, cell with vacuum) on 4 vCPUs (AMD EPYC), summing to 1.8 min.", "r²SCAN single point with band energies, 4 runs (cell with vacuum): from 30 s (48 atoms, 16 k-points, bands at 38 k-points) to 2.8 min (80 atoms, 12 k-points, bands at 22 k-points) on 16 vCPUs, summing to 4.4 min.", "r²SCAN single point with band energies, 2 runs (16 atoms, bands at 1 k-point): 7 s (32 k-points) and 9 s (54 k-points) on 4 vCPUs (AMD EPYC).", "HSE06 single point with band energies (16 atoms, 54 k-points, bands at 6 k-points): 43 s on 16 vCPUs (AMD EPYC).", "HSE06 single point, 4 runs (cell with vacuum): from 26 s (32 atoms, 6 k-points) to 69 s (48 atoms, 6 k-points) on 16 vCPUs, summing to 3.2 min.", "Together these used 8.1 vCPU-hours.", "These runs were for 5 cuts of its faces together."]}}